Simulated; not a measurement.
{"formula": "PrBS3", "space_group": "Pna2_1", "property": "band gap", "method": {"name": "HSE06, without phonons or spin–orbit coupling", "program": "our DFT code", "known_error": "In our tests on six semiconductors with 4f electrons in the core, HSE06's gap was narrower than the measured one, mostly an edge of absorption, by 0.35 eV on average and by up to 0.6."}, "notes": ["HSE06's band edges were sought on its k-mesh, at points where the ground state's bands lie at or near their edges, and where its own levels pointed to a narrower gap. So a place that symmetry doesn't fix is usually taken from those bands, and is only rough.", "Real 4f levels can lie within the gap, and absorb light below it.", "Coordinates of k are in the reciprocal axes of the conventional cell.", "The remaining notes are on the crystal's structure and ground state.", "Pr is calculated as trivalent, with its 4f electrons held in the core, so their moment and levels are left out. Its PAW file is pslibrary's, regenerated with an added f projector that was set by agreement with VASP."], "structure": {"cell": {"a": 7.676, "b": 6.034, "c": 8.99}, "sites": [["Pr", "4a", 0.1144, 0.0713, 0], ["B", "4a", 0.146, 0.5963, 0.1715], ["S", "4a", -0.0017, 0.4039, 0.5133], ["S", "4a", 0.1725, 0.8348, 0.2937], ["S", "4a", 0.2041, 0.8665, 0.7022]], "relaxed_in": "r²SCAN", "starting_structure": "a measured one from the Crystallography Open Database"}, "values": {"band_gap_eV": 3.36, "gap_type": "indirect", "valence_top_at": "zone-boundary point k = (0, 0.5, 0.5)", "conduction_bottom_at": "near k = (0.25, 0.2, 0)", "least_direct_gap_eV": 3.41, "least_direct_gap_at": "zone-boundary point k = (0, 0.5, 0.5)"}, "ground_state": {"method": "r²SCAN", "program": "our DFT code", "energy_above_hull_meV_per_atom": 0, "band_gap_eV": 2.77, "magnetic_order_without_4f_moments": "none"}, "run_times": {"this_property": ["Our DFT code, HSE06 single point with band energies (20 atoms, 36 k-points, bands at 9 k-points): 5.2 min on 16 vCPUs (AMD EPYC)."]}}